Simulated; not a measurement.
{"formula": "Tl2PaSb2Se6", "space_group": "C2/m", "property": "Mössbauer parameters", "of": {"nucleus": "121Sb"}, "method": {"name": "r²SCAN+rVV10", "program": "dft", "known_error": "In our tests its isomer shifts missed 16 measured ones by 0.5 mm/s on average, and its quadrupole couplings missed 83 measured ones of various elements, three of them Sb's, by 10% in the median."}, "notes": ["The parameters are for atoms at rest. Velocities are for the γ ray of 37.13 keV. The coupling is eQVzz, for the ground level's tabulated quadrupole moment Q of −543 mb (Stone, IAEA, INDC(NDS)-0833, 2021).", "The hyperfine field rests on the calculated magnetic order, leaves out its orbital and dipolar parts, and isn't given as a value. At Sb in Pd₂MnSb it was 15% too large (Phys. Rev. C 13, OSTI 7362589).", "The isomer shift is against InSb, from the density at the nucleus by a straight line that is fitted to the measured shifts of 16 sites. In our tests that line put InSb itself at +0.47 mm/s, and not at zero. How well it ranks similar crystals hasn't been tested.", "Spin–orbit coupling is left out, which can move the gradients at and beside Tl, Pa and Sb. In our tests it moved some heavy elements' by next to nothing, and Bi's in Bi₂Se₃ by over half.", "The gradients are those of the magnetic state, whose order, uneven filling of the orbitals or slight distortion can give a site a gradient or an asymmetry that the structure's symmetry forbids.", "The remaining notes are on the crystal's structure and ground state.", "Few compounds of Pa have been made, so a missing competing phase is likelier than usual.", "A partly filled 5f shell has several states in r²SCAN, and a calculation can end in one that is up to 0.1 eV per atom above the lowest, with another gap and another ranking of the magnetic orders.", "r²SCAN puts the filled 5f levels of protactinium too high and the empty ones too low, so the real gap may be much wider than r²SCAN's.", "The ground state's band edges weren't searched for again with spin–orbit coupling, so its gap with that may be too wide. The ground state's two gaps alone don't show whether spin–orbit coupling has inverted the bands.", "With spin–orbit coupling a gap in r²SCAN+rVV10 is usually too narrow, unless the bands are inverted, so it needn't be nearer the real one than the gap without.", "r²SCAN+rVV10 can choose the wrong magnetic order, or give one to a crystal that really has none."], "caution": "The crystal's structure or ground state is in some doubt; see the notes after the results.", "structure": {"cell": {"a": 7.169, "b": 12.55, "c": 7.958, "beta": 107.79}, "sites": [["Tl", "4g", 0, 0.1649, 0], ["Pa", "2c", 0, 0, 0.5], ["Sb", "4h", 0, 0.3317, 0.5], ["Se", "4i", 0.2634, 0, 0.2899], ["Se", "8j", 0.236, 0.166, 0.7084]], "relaxed_in": "r²SCAN+rVV10", "starting_structure": "a calculated one from the Alexandria database"}, "values": {"sites": {"Sb": {"isomer_shift_mm_per_s": -7.98, "quadrupole_coupling_mm_per_s": 1.21, "Vzz_1e21_V_per_m2": -2.75, "asymmetry": 0.03, "Vzz_axis": "at 54° to its shortest bond (to Se)", "contact_hyperfine_field_T": null}}}, "ground_state": {"method": "r²SCAN+rVV10", "program": "dft", "energy_above_hull_meV_per_atom": 45, "magnetic_order": "antiferromagnetic"}, "notes_on_the_results": {"notes": ["At Sb the calculation gives a contact hyperfine field of size 1.3 T.", "By Löwdin's projections, Sb's valence shell holds 1.94 s and 2.36 p electrons, of which the p orbital along the axis of Vzz holds 0.80 electrons, and the two across it 0.78 each on average. These counts move charge from anions to cations, so they compare only between sites with like neighbours, and to about 0.03 electron. In our tests an imbalance of under 0.2 electron followed the gradient poorly. In a few test crystals an s electron was worth about −19 mm/s of shift, and a p electron +1.", "The remaining notes are on the crystal's structure and ground state.", "The ground state's moments on protactinium are the spins alone, without the orbital moments that spin–orbit coupling brings. The real moments on protactinium, and their order, may be quite different, or they may vanish."]}, "run_times": {"this_property": ["r²SCAN+rVV10 single point with electric field gradients (22 atoms, 60 k-points, spin-polarised): 3.0 min on 16 vCPUs (Intel Xeon).", "r²SCAN+rVV10 single point (22 atoms, 60 k-points, spin-polarised): 5.2 min on 16 vCPUs (Intel Xeon).", "Together these used 2.2 vCPU-hours."]}}